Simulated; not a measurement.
{"formula": "Ba2PtAu3Sn4", "space_group": "P-4m2", "property": "orbital make-up of the electronic states", "method": {"name": "r²SCAN, with Löwdin's projections of the states", "program": "our DFT code", "known_error": "In our tests on 61 crystals, our DFT code and VASP agreed within 0.05 eV on a centre and 1 point on a share nine times in ten, but another choice of orbitals often changes a share by 10 to 60% of itself, and typically moves a centre by 0.1 eV, or by 0.3 for an early metal's d and 0.7 for a metal's p."}, "notes": ["Our DFT code projects the states on free atoms' orbitals, made orthogonal by Löwdin's method, and our own script averages over energy, so counts and shares are approximate.", "A shell's centre is the mean energy of the middle 80% of its filled states, over all its element's atoms, and its marks are the means around their 10% and 90% points. Its count includes its share of the bonds, so a formally empty shell has one too.", "Energies are from the Fermi level, and states are counted down to −12 eV, or −17 for Ba 5p, Sn 5s and Sn 5p. A shell may have gaps between its marks, so its centre is a mean and needn't be a level. Weight in a distant band can pull a mark far out, and the centre too.", "Densities of states are of both spins, and are converged to about 5%, except beside narrow peaks and in dips. Those at the Fermi level are averaged over about 0.1 eV, so beside a steep edge they take in its tail.", "The rest of the states lies in shells that aren't named, such as most elements' outer s, or in no orbital, as between the atoms. Most metals' empty p shells aren't projected on, so their neighbours' counts and shares take in part of that weight.", "The empty d shell of Ba is projected on for the shares, and not for the counts.", "The d shell of Ba is wide enough to take in part of the neighbours' states, so its weight at the Fermi level can be too high."], "values": {"filled_shells": {"Ba 5p": {"electrons_per_atom": 6.0, "centre_eV": -13.7, "lower_mark_eV": -13.8, "upper_mark_eV": -13.2}, "Pt 5d": {"electrons_per_atom": 9.2, "centre_eV": -2.99, "lower_mark_eV": -4.3, "upper_mark_eV": -1.5}, "Au 5d": {"electrons_per_atom": 9.7, "centre_eV": -4.96, "lower_mark_eV": -5.8, "upper_mark_eV": -3.7}, "Sn 5s": {"electrons_per_atom": 1.6, "centre_eV": -7.36, "lower_mark_eV": -9.5, "upper_mark_eV": -2.2}, "Sn 5p": {"electrons_per_atom": 3.1, "centre_eV": -2.96, "lower_mark_eV": -6.5, "upper_mark_eV": -0.4}}, "states_at_the_fermi_level_per_eV_per_atom": 0.47, "mean_states_per_eV_per_atom_in_ranges_from_the_fermi_level": {"−1.5 to 0 eV": 0.49, "−0.3 to 0 eV": 0.49, "0 to 0.3 eV": 0.45, "0 to 1.5 eV": 0.37}, "shares_at_the_fermi_level_percent": {"Sn 5p": 44, "Ba 5d": 22, "Pt 5d": 8, "Au 5d": 7, "Sn 5s": 7, "the rest": 11}, "states_at_the_fermi_level_per_eV_per_atom_of_its_element": {"Ba 5d": 0.53, "Pt 5d": 0.37, "Au 5d": 0.11, "Sn 5s": 0.08, "Sn 5p": 0.52}}, "structure": {"cell": {"a": 4.833, "c": 11.075}, "sites": [["Ba", "2g", 0, 0.5, 0.2422], ["Pt", "1a", 0, 0, 0], ["Au", "1b", 0.5, 0.5, 0], ["Au", "2g", 0, 0.5, 0.6335], ["Sn", "1c", 0.5, 0.5, 0.5], ["Sn", "1d", 0, 0, 0.5], ["Sn", "2g", 0, 0.5, 0.8843]], "relaxed_in": "r²SCAN", "starting_structure": "a calculated one from the Alexandria database"}, "ground_state": {"method": "r²SCAN", "program": "our DFT code", "energy_above_hull_meV_per_atom": 33, "magnetic_order": "none"}, "notes_on_the_results": {"notes": ["Within 1.5 eV of the Fermi level the density of states, per eV and atom and averaged over about 0.1 eV, is highest (0.57) at −1.40 eV. Within 1.5 eV of the Fermi level it is lowest (0.27) at +1.10 eV.", "These states are calculated without spin–orbit coupling, which would split Au 5d, Ba 5p, Pt 5d and Sn 5p."]}, "run_times": {"this_property": ["Our DFT code, r²SCAN single point with density of states, 2 runs (10 atoms, 256 k-points, 1,176-point k-mesh for the density of states): 47 to 57 s each on 16 vCPUs (AMD EPYC).", "Of these, the runs added for the analysis of the shells (methods run: r²SCAN) used 15 vCPU-minutes.", "Of these, the runs added for the analysis of the Fermi level (methods run: r²SCAN) used 13 vCPU-minutes.", "A calculation may also rest on runs that weren't added for it."]}}